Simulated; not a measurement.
{"material": "amorphous SiO₂", "defect": "Y in place of Si", "method": "These results are calculated by density functional theory, in the hybrid HSE06 unless a key names another functional. The film is modelled by 6 periodic cells, with no surface, which were chosen from 12 for a low energy, a wide gap and few dangling bonds. First the learned potential PET-MAD-S 1.6 quenched them from the melt at about 80 K/ps, with springs to keep hot anions from pairing. r²SCAN then aged each by keeping whichever of over 100 local disturbances lowered it, and r²SCAN+rVV10 relaxed it to zero stress. Plain r²SCAN then relaxed its atoms once more. Each site is a random Si atom of a cell. The film only relaxes about the defect, and isn't melted or annealed with it, so an impurity that was there during growth may be bonded otherwise. Our plane-wave PAW DFT code relaxed each charge at fixed volume and spin, first in r²SCAN (500 eV) from distorted starts and from the neighbouring charges' structures, and then in HSE06 (450 eV) from the best of those, at the k-point (¼, ¼, ¼), with Γ too for the band edges. Spin–orbit coupling and zero-point motion are left out. Charged cells have Kumagai and Oba's correction, and vertical levels that of Gake et al., both in our own code, with the film's dielectric constants from perturbation theory in r²SCAN, at Γ in one to three of its cells.", "known_error": "In our tests, mostly on vacancies, H and main-group guests in oxides and nitrides, a site's thermodynamic level in HSE06 moved by 0.05 eV in VASP at the same structures (root mean square), by 0.2 in a cell four times as large, and by 0.2 with 60% more starts, which moved a mean of six sites by 0.1. Most hardly moved, and a few by 1 eV or more. Those starts moved HSE06's vertical levels by 0.4 eV, and formation energies in both HSE06 and r²SCAN by 0.2, apart from two sites in Si₃N₄. Where we compared them, HSE06's gaps of such cells lay from about 1.5 eV under measured ones (SiO₂ and AlN) to about 1 over (Nb₂O₅), so whether a level near an edge is in a real film's gap isn't settled.", "check_against_measurements": "In HSE06, eleven vertical levels in amorphous oxides were 0.9 eV from measured absorption, photoemission and detrapping energies (root mean square), which misses our bar of 0.6, though an absorption also has the attraction that these leave out. The error in a change was 1.2 eV, against 2.1 for predicting none. HSE06's thermodynamic levels in two silicate glasses failed against redox potentials in melts: under 80% of pairs were in order, and changes were worse than predicting none. A melt compensates each charge and these cells don't, and the errors follow the defect's charge, by about 1 eV for each unit.", "warnings": ["Some of these results are doubtful; see the notes after them."], "definitions": "A level is the Fermi level at which two relaxed charges are equal in energy, whatever barrier lies between them. A vertical level keeps the atoms of its first charge, and has no attraction between electron and hole. Each method's edges are its own highest filled and lowest empty levels of the same cell with nothing added. They can be tail states, and they and the film's own traps can lie on the miscoordinated atoms that a fast quench leaves. U is the level at which a charge gains an electron less that at which it loses one. It is given only at sites where every carrier is on or beside the defect, and the spin on the Y changes in both steps with no bond between anions made or broken, so its mean needn't be the difference of the mean levels. A carrier counts as spread if under about half of it lies in a sphere of 15 atoms' volume. So small a cell can't hold a shallow, hydrogen-like state. A state with no unpaired electron is spin-restricted. Each method has its own state of each charge, which is the lowest that it found, except that one with a spread carrier has to be 0.7 eV lower to count, and one with a carrier trapped elsewhere 0.5 eV. Charges that weren't tried can be lower, as the film itself can trap further carriers. A bond is any contact within 0.45 Å of the covalent radii's sum that no third atom bridges at over 80°. Formation energies have the Fermi level at the method's own valence edge, and exchange atoms with hcp Y and Si. They leave out what the glass itself gained, where undoing the defect shows a gain. If the Y held all the change, its formal valence would be the charge plus 4. An atom's spin or share is that in its Voronoi cell.", "charges_tried": ["0", "−1"], "site": "4 of 6", "place_angstrom": [8.23, 4.77, 2.11], "bonds_of_the_Si_that_was_there_in_r2scan": "O at 1.61, O at 1.62, O at 1.62, O at 1.63 Å", "the_host_cells_atoms_by_number_of_bonds_in_r2scan": {"O": {"2": 72}, "Si": {"4": 36}}, "structure_before_relaxing_made_from_the_r2scan_host": {"lattice_angstrom": [[11.41, 0.223, 0.147], [0.223, 12.046, -0.093], [0.147, -0.094, 12.041]], "positions_angstrom": {"O1": [6.45, 6.72, 9.76], "O2": [2.23, 5.91, 9.3], "O3": [4.02, 2.93, 5.45], "O4": [10.4, 8.56, 7.47], "O5": [5.74, 7.65, 3.22], "O6": [7.11, 5.96, 4.76], "O7": [0.32, 7.21, 5.34], "O8": [8.82, 6.35, 10.98], "O9": [1.37, 2.46, 5.57], "O10": [2.19, 7.84, 0.59], "O11": [10.82, 7.59, 9.81], "O12": [8.54, 3.82, 3.38], "O13": [9.56, 9.75, 0.67], "O14": [0.62, 6.13, 2.06], "O15": [2.11, 3.49, 10.1], "O16": [2.99, 0.72, 0.73], "O17": [9.32, 1.79, 11.4], "O18": [7.53, 3.39, 10.34], "O19": [2.1, 5.39, -0.1], "O20": [8.38, 8.29, 9.2], "O21": [4.98, 0.57, 4.84], "O22": [0.73, 9.84, 1.33], "O23": [10.17, 10.09, 9.67], "O24": [11.16, 5.97, 7.54], "O25": [3.62, 11.52, 2.97], "O26": [10.0, 3.88, 6.52], "O27": [7.49, 8.54, 4.92], "O28": [10.43, 8.42, 2.69], "O29": [8.2, 3.86, 0.78], "O30": [3.13, 5.92, 2.19], "O31": [2.86, -0.24, 10.22], "O32": [2.95, 11.1, 7.57], "O33": [11.42, 5.29, 10.76], "O34": [10.65, 7.32, 0.34], "O35": [8.27, 2.16, 5.46], "O36": [7.47, 8.48, 11.68], "O37": [3.11, 10.21, 0.08], "O38": [9.35, 5.94, 2.15], "O39": [6.85, 1.59, 12.06], "O40": [8.44, 2.44, 8.03], "O41": [0.8, 11.22, 8.96], "O42": [5.89, 10.27, 3.75], "O43": [2.76, 7.3, 4.4], "O44": [5.35, 11.64, 11.32], "O45": [9.19, 6.81, 5.99], "O46": [11.1, 11.71, 11.49], "O47": [2.26, 4.69, 4.49], "O48": [6.73, 4.58, 8.16], "O49": [2.59, 4.38, 7.09], "O50": [1.54, 11.88, 5.49], "O51": [7.61, 9.15, 2.22], "O52": [5.39, 0.44, 1.81], "O53": [3.8, 2.08, 2.99], "O54": [6.28, 2.6, 3.87], "O55": [11.81, 1.99, 10.95], "O56": [10.29, 11.2, 2.79], "O57": [11.46, 3.49, 8.66], "O58": [3.84, 10.42, 5.31], "O59": [6.74, 5.4, 2.25], "O60": [1.11, 9.35, 10.81], "O61": [11.14, 1.33, 4.03], "O62": [2.44, 7.03, 6.97], "O63": [10.72, 1.42, 1.46], "O64": [1.68, 9.3, 5.96], "O65": [4.7, 5.42, 4.09], "O66": [1.8, 1.4, 8.53], "O67": [9.22, 4.8, 8.84], "O68": [4.54, 5.96, 8.07], "O69": [8.6, 1.27, 3.06], "O70": [7.46, 11.13, 0.4], "O71": [6.77, 7.05, 7.12], "O72": [10.57, 1.37, 6.57], "Si73": [7.89, 2.45, 3.93], "Si74": [3.82, 0.72, 2.11], "Si75": [6.12, 0.23, 0.39], "Si76": [1.97, 6.35, 1.17], "Si77": [8.0, 2.65, 11.69], "Si78": [2.95, 5.78, 7.85], "Si79": [3.76, 11.54, 11.54], "Si80": [0.41, 1.15, 5.37], "Si81": [2.25, 11.88, 8.77], "Si82": [7.95, 3.77, 8.85], "Si83": [1.83, 7.72, 5.65], "Si84": [2.46, 10.69, 6.08], "Si85": [10.61, 7.2, 6.61], "Si86": [1.05, 2.46, 9.49], "Si87": [10.56, 6.99, 1.92], "Si88": [4.66, 11.19, 4.19], "Si89": [10.52, 4.55, 7.9], "Si90": [2.54, 3.59, 5.66], "Si91": [7.95, 9.63, 0.71], "Si92": [9.93, 8.66, 9.0], "Si93": [10.43, 6.55, 10.97], "Si94": [10.15, 0.79, 2.86], "Si95": [11.5, 10.68, 10.33], "Si96": [10.6, 9.87, 1.92], "Si97": [6.05, 6.09, 3.54], "Si98": [10.74, 1.23, 11.89], "Si99": [1.75, 9.32, 0.18], "Si100": [3.17, 5.84, 3.8], "Si101": [6.7, 8.92, 3.54], "Si102": [7.73, 7.46, 10.43], "Si103": [1.66, 4.98, 10.49], "Si104": [4.8, 2.09, 4.31], "Si105": [9.32, 2.41, 6.65], "Si106": [7.63, 7.13, 5.74], "Si107": [6.13, 6.09, 8.27], "Y108": [8.23, 4.77, 2.11]}}, "gap_in_hse06_ev": 7.47, "gap_in_r2scan_ev": 6.37, "levels": [{"charges": "0/−1", "above_valence_edge_in_hse06_ev": 2.12, "below_conduction_edge_in_hse06_ev": 5.35, "above_valence_edge_in_r2scan_ev": 1.41, "notes_on_hse06": ["Here the spin changes on the atoms beside the Y, and hardly on the Y itself."]}], "vertical_levels": [{"from_charge": "0", "to_charge": "−1", "above_valence_edge_in_hse06_ev": 4.23, "below_conduction_edge_in_hse06_ev": 3.24}, {"from_charge": "−1", "to_charge": "0", "above_valence_edge_in_hse06_ev": 0.78, "below_conduction_edge_in_hse06_ev": 6.69}], "states_in_hse06": [{"charge": "0", "unpaired_electrons": 1, "carriers": "on or beside the defect", "lowest_of_the_charges_tried_at_fermi_levels": "below 2.12 eV", "formation_energy_in_r2scan_ev": 1.44, "bonds_of_the_added_Y": "O at 2.04, O at 2.11, O at 2.12, O at 2.28, O at 2.63, O at 2.97 Å", "atoms_with_most_spin": [{"atom": "O29", "spin": 0.56, "from_the_added_atom_angstrom": 2.3, "bonds": "Si at 1.64, Y at 2.28 Å"}, {"atom": "O12", "spin": 0.4, "from_the_added_atom_angstrom": 2.1, "bonds": "Si at 1.62, Y at 2.12 Å"}], "unpaired_electrons_tried_in_either_method": [1], "starts": {"HSE06": 3, "r²SCAN": 10}, "largest_force_ev_per_angstrom": 0.034, "relaxed_positions_of_atoms_that_moved_over_0.15_angstrom": {"O1": [6.52, 6.44, 9.98], "O3": [3.97, 3.03, 5.29], "O4": [9.87, 8.36, 7.59], "O5": [5.52, 7.87, 3.75], "O6": [6.9, 5.93, 4.9], "O7": [0.18, 7.16, 5.71], "O8": [8.92, 6.13, 11.09], "O11": [10.71, 7.66, 9.93], "O12": [8.17, 3.41, 2.26], "O13": [9.39, 9.7, 0.92], "O16": [3.12, 0.63, 0.6], "O17": [9.52, 2.15, 11.34], "O18": [7.37, 2.48, 9.82], "O19": [2.33, 5.42, -0.11], "O20": [8.23, 8.38, 9.71], "O21": [4.78, 0.59, 4.94], "O22": [0.65, 9.93, 1.14], "O23": [10.13, 10.15, 9.48], "O24": [10.93, 5.93, 7.93], "O25": [4.11, 11.42, 2.7], "O26": [10.23, 3.91, 6.61], "O27": [7.53, 8.45, 5.31], "O28": [10.72, 8.46, 2.79], "O29": [7.15, 3.33, 0.23], "O30": [3.17, 6.08, 2.27], "O31": [2.92, -0.33, 10.1], "O32": [2.98, 11.19, 7.4], "O33": [11.56, 5.36, 10.88], "O35": [8.66, 2.99, 4.81], "O36": [7.5, 7.87, 12.2], "O38": [9.41, 6.12, 2.32], "O39": [7.51, 0.56, 11.57], "O40": [8.18, 2.42, 7.33], "O42": [6.14, 10.4, 4.14], "O43": [2.35, 7.38, 4.37], "O44": [5.37, 11.37, 11.17], "O45": [9.13, 6.46, 6.04], "O46": [10.91, 11.76, 11.28], "O47": [2.06, 4.71, 4.43], "O48": [6.55, 4.39, 8.26], "O51": [7.67, 8.84, 2.66], "O52": [5.61, 0.74, 1.41], "O53": [3.89, 2.0, 2.89], "O54": [6.3, 2.42, 3.92], "O55": [12.02, 1.89, 11.05], "O56": [10.43, 11.16, 2.91], "O57": [11.47, 3.44, 8.89], "O58": [3.66, 10.38, 5.05], "O59": [6.12, 5.69, 2.37], "O60": [1.04, 9.41, 10.67], "O61": [11.31, 1.39, 3.81], "O63": [10.64, 1.29, 1.39], "O64": [1.57, 9.33, 6.07], "O65": [4.4, 5.67, 4.47], "O67": [9.05, 4.34, 8.91], "O69": [8.63, 1.05, 3.16], "O70": [6.94, 10.47, 0.73], "O71": [6.9, 6.88, 7.39], "O72": [10.42, 1.42, 6.19], "Si73": [7.87, 2.44, 3.52], "Si74": [4.06, 0.72, 1.91], "Si75": [6.2, -0.19, 0.23], "Si77": [7.92, 2.09, 11.29], "Si79": [3.78, 11.43, 11.42], "Si80": [0.41, 1.18, 5.2], "Si82": [7.77, 3.39, 8.57], "Si83": [1.67, 7.75, 5.78], "Si85": [10.39, 7.02, 6.84], "Si86": [1.17, 2.43, 9.59], "Si89": [10.46, 4.41, 8.12], "Si91": [7.85, 9.24, 1.11], "Si92": [9.72, 8.66, 9.15], "Si93": [10.53, 6.58, 11.09], "Si95": [11.46, 10.74, 10.17], "Si97": [5.74, 6.25, 3.8], "Si99": [1.67, 9.33, 0.05], "Si100": [2.94, 5.95, 3.86], "Si101": [6.72, 8.92, 3.97], "Si102": [7.73, 7.24, 10.71], "Si105": [9.34, 2.63, 6.21], "Si106": [7.6, 6.95, 5.93], "Si107": [6.12, 5.93, 8.45], "Y108": [7.79, 5.25, 1.29]}}, {"charge": "−1", "unpaired_electrons": 0, "lowest_of_the_charges_tried_at_fermi_levels": "above 2.12 eV", "formation_energy_in_r2scan_ev": 2.85, "correction_included_in_hse06_ev": 0.3, "bonds_of_the_added_Y": "O at 2.07, O at 2.09, O at 2.11, O at 2.11 Å", "other_minima": [{"uncorrected_energy_over_this_in_hse06_ev": 0.19, "unpaired_electrons": 0}], "unpaired_electrons_tried_in_either_method": [0], "starts": {"HSE06": 2, "r²SCAN": 8}, "largest_force_ev_per_angstrom": 0.02, "relaxed_positions_of_atoms_that_moved_over_0.15_angstrom": {"O1": [6.57, 6.42, 9.96], "O3": [3.93, 3.0, 5.29], "O4": [9.92, 8.31, 7.55], "O5": [5.53, 7.88, 3.68], "O6": [6.88, 5.96, 4.87], "O7": [0.22, 7.17, 5.67], "O8": [8.99, 6.18, 11.12], "O12": [8.51, 3.73, 3.65], "O13": [9.43, 9.73, 0.89], "O14": [0.76, 6.11, 1.97], "O16": [3.13, 0.64, 0.56], "O17": [9.59, 2.06, 11.2], "O18": [7.27, 2.84, 10.25], "O19": [2.36, 5.45, -0.15], "O20": [8.29, 8.33, 9.67], "O21": [4.74, 0.56, 4.92], "O22": [0.71, 9.99, 1.1], "O23": [10.21, 10.1, 9.47], "O24": [10.94, 5.81, 7.74], "O25": [4.12, 11.42, 2.66], "O26": [9.91, 3.68, 6.65], "O27": [7.5, 8.47, 5.29], "O28": [10.81, 8.55, 2.75], "O29": [7.59, 3.13, 0.76], "O30": [3.21, 6.04, 2.25], "O31": [3.02, -0.33, 10.04], "O32": [3.01, 11.2, 7.35], "O33": [11.59, 5.35, 10.87], "O34": [10.8, 7.48, 0.36], "O35": [8.23, 1.84, 5.5], "O36": [7.49, 8.0, 12.12], "O37": [3.11, 10.16, -0.08], "O38": [9.5, 6.25, 2.28], "O39": [7.54, 0.6, 11.57], "O40": [8.37, 2.14, 8.0], "O41": [0.89, 11.25, 8.84], "O42": [6.16, 10.41, 4.08], "O43": [2.37, 7.39, 4.34], "O44": [5.44, 11.38, 11.18], "O45": [9.15, 6.49, 5.92], "O46": [11.03, 11.73, 11.3], "O47": [2.06, 4.71, 4.43], "O48": [6.66, 4.34, 8.23], "O50": [1.54, 11.89, 5.29], "O51": [7.72, 8.85, 2.64], "O52": [5.59, 0.8, 1.39], "O53": [3.84, 1.99, 2.89], "O54": [6.25, 2.41, 3.92], "O55": [12.09, 1.89, 11.01], "O56": [10.43, 11.25, 2.83], "O57": [11.47, 3.39, 8.79], "O58": [3.69, 10.33, 5.0], "O59": [6.1, 5.63, 2.38], "O60": [1.11, 9.37, 10.65], "O61": [11.14, 1.46, 3.95], "O62": [2.58, 7.09, 6.94], "O65": [4.39, 5.7, 4.48], "O67": [9.1, 4.42, 9.02], "O70": [6.99, 10.56, 0.83], "O71": [6.95, 6.84, 7.37], "Si74": [4.06, 0.74, 1.88], "Si75": [6.25, -0.14, 0.25], "Si76": [2.12, 6.39, 1.13], "Si77": [8.0, 2.17, 11.53], "Si79": [3.84, 11.44, 11.39], "Si81": [2.35, 11.9, 8.63], "Si82": [7.83, 3.41, 8.87], "Si83": [1.71, 7.76, 5.76], "Si84": [2.43, 10.71, 5.92], "Si85": [10.42, 6.99, 6.75], "Si87": [10.75, 7.11, 1.97], "Si89": [10.39, 4.33, 8.06], "Si91": [7.88, 9.27, 1.09], "Si92": [9.78, 8.61, 9.12], "Si93": [10.57, 6.58, 11.08], "Si95": [11.52, 10.71, 10.16], "Si97": [5.72, 6.26, 3.76], "Si100": [2.94, 5.95, 3.85], "Si101": [6.74, 8.92, 3.92], "Si102": [7.77, 7.22, 10.72], "Si103": [1.8, 5.02, 10.49], "Si105": [9.27, 2.19, 6.64], "Si106": [7.61, 6.96, 5.89], "Si107": [6.19, 5.88, 8.43], "Y108": [7.98, 4.82, 1.97]}}], "notes_on_the_results": {"warnings": ["HSE06 often shares a hole between two O in silica, as at five of our six sites of Al there, where spin resonance finds it on one."]}}